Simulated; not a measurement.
{"fragment": "N2", "formula": "N2", "face": "TiSi(210)", "about": "Part of a network of reactions for the thermal atomic layer deposition of TiSi on itself. The slab was cut from the crystal at rev-vdW-DF2's lattice (a = 6.520, b = 3.632, c = 4.994 Å), and is 8.2 Å thick, with its lowest 56% of atoms held and Si outermost. In rev-vdW-DF2 it had the lowest surface energy of 38 endings of 9 low-index faces that aren't polar, each in its smallest cell, at chemical potentials midway between those of the film's equilibria with its two neighbouring solids. In rev-vdW-DF2's tests of this slab with Cl, CO and an adatom, a finer k-mesh than the energies' moved an energy of adsorption by up to 0.005 eV (0.3%), a wider cell (where the site was the same) by 0.006 eV (0.4%), and more held layers by 0.03 eV (1.6%), where the percentages are of those energies' mean size.", "method": "Plane-wave PAW DFT. rev-vdW-DF2 made the structures and vibrations, from starts that learned potentials proposed, and r²SCAN+rVV10, optB88-vdW and RPBE are single points on those structures. optB88-vdW is close kin to rev-vdW-DF2, so their agreement shows little, and RPBE has no dispersion, so it binds large fragments too weakly. A star marks what is adsorbed. Each fragment is alone in its cell on a clean face, where a film that grows is crowded and rough. Energies are electronic, with no zero-point energy unless they say so. The slab is Ti32Si32, with its lowest 36 atoms held, in a cell of 0.97 nm² by 25 Å, with a dipole correction. Its k-mesh is 2×2 shifted for structures and 3×3 shifted for energies, which are extrapolated from a Gaussian smearing of 0.2 eV. Each energy had a search for lower electronic states. rev-vdW-DF2's also tested for a magnet, and the other methods have spin only where it found one. Free molecules and solids were relaxed in rev-vdW-DF2 too, in cells and meshes of their own, and each method has one cutoff for them and the slab. Atoms count as bonded within 1.22 times the sum of their covalent radii plus 0.1 Å, and hollows of different stacking aren't told apart. Wavenumbers are with the slab held still, so by the reduced mass the stretch of a bond to one of its atoms is too low, by up to about half where that atom is much the lighter.", "search": "The learned potential PET-MAD relaxed 40 starts, which were made by docking it at random sites. It then tried 16 changes to the lowest. Another learned potential relaxed 48 more starts. DFT relaxed 3 of the proposed structures.", "known_errors": ["Against 9 binding energies of H, O and small molecules on Ru, Rh and Ir, derived from measurements, the mean absolute error was 0.33 eV (29% of the mean size) in rev-vdW-DF2, 0.49 (43%) in r²SCAN+rVV10, 0.33 (29%) in optB88-vdW and 0.29 (25%) in RPBE. In rev-vdW-DF2, all of them were too strong. RPBE's error is mostly that of NH₃ and two alkanes, which it binds too weakly or not at all. In rev-vdW-DF2, 7 differences between them of over 0.2 eV (0.61 on average) were 25% off, and 100% had the right sign. So rev-vdW-DF2 missed our pass mark (0.2 eV and 25%, with differences under 50% off and 85% right in sign). Trends between faces are barely tested. No measured case had a halogen, a precursor or a large ligand, or was on Mo or a compound.", "A random 75 early fragments were searched again, about three times as hard and from another seed. In rev-vdW-DF2 that found a state over 0.1 eV lower (3% of a mean formation energy) in 6 of them, by at most 0.8 eV. The larger ones among them had had about 50 to 65 starts on PET-MAD, where later ones have 112."], "adsorption_energy_eV": {"reaction": "N2(g) → N2*", "rev-vdW-DF2": -0.69, "r²SCAN+rVV10": -0.68, "optB88-vdW": -0.71, "RPBE": -0.29, "range": "0.42 eV, 71% of their mean size (0.03 eV without RPBE)", "signs": "agree"}, "formation_energy_eV": {"reaction": "2 NH3(g) → N2* + 3 H2(g)", "rev-vdW-DF2": 1.0, "r²SCAN+rVV10": 1.31, "optB88-vdW": 0.84, "RPBE": 1.32, "range": "0.48 eV, 43% of their mean size (0.47 eV without RPBE)", "signs": "agree"}, "desorption": {"about": "Whole, by detailed balance with an ideal gas, assuming that every collision sticks with no barrier, on 15 sites a nm². It may react sooner. The adsorbate's atoms vibrate harmonically on a rigid slab, with imaginary modes and those under 50 cm⁻¹ raised to that, which understates the entropy of what is loosely bound.", "°C": [200, 300, 400], "rev-vdW-DF2_zero_point_change_on_adsorbing_eV": 0.05, "free_energy_of_adsorption_at_10_Pa_eV": {"rev-vdW-DF2": [0.38, 0.6, 0.81], "r²SCAN+rVV10": [0.39, 0.6, 0.81], "optB88-vdW": [0.36, 0.58, 0.79], "RPBE": [0.78, 0.99, 1.2]}, "log10_rate_constant_per_s": {"rev-vdW-DF2": [8.3, 9.4, 10.2], "r²SCAN+rVV10": [8.3, 9.4, 10.2], "optB88-vdW": [8.1, 9.2, 10.0], "RPBE": [12.5, 12.9, 13.1], "range": [4.4, 3.7, 3.1], "range_without_RPBE": [0.2, 0.2, 0.2]}}, "in_rev-vdW-DF2": {"bonded": "N to 1 Ti", "bonds_to_the_slab_Å": {"N2–Ti(s)": [2.15]}, "own_bonds_Å": {"N1–N2": 1.11}, "bader_charge_e": -0.23, "bader_charges_e": {"N1": 0.05, "N2": -0.27}, "work_function_eV": {"clean": 4.59, "with_it": 4.67}, "d_band_centre_of_the_bonded_atoms_when_clean_eV": 0.99, "largest_move_of_a_slab_atom_Å": 0.08, "wavenumbers_cm-1": "48 70 239 287 315 2169", "poses_and_their_eV_above_it_on_the_structures_mesh": [["N to 1 Ti", 0.0], ["N to 1 Ti", 0.27], ["N to 2 Ti; N to 1 Ti", 0.38]], "structure_Å": "N1 0.00 0.00 2.90; N2 0.00 0.15 1.79; Ti(s) 0.00 0.47 -0.33"}, "run_times": ["a search for a fragment's poses with the learned potential PET-MAD (66 atoms): 105 s on 16 vCPUs (AMD EPYC).", "relaxations with a learned potential, and not DFT (66 atoms): 8 s on one shared H100.", "rev-vdW-DF2 relaxation of a slab, 4 runs (64 to 66 atoms): 32 to 52 s each on 16 vCPUs (AMD EPYC, Intel Xeon).", "rev-vdW-DF2 single point on a slab, with a search for lower electronic states, 3 runs (64 to 66 atoms): 60 to 252 s each on 16 vCPUs (AMD EPYC, Intel Xeon).", "r²SCAN+rVV10 single point on a slab, with a search for lower electronic states, 2 runs (64 to 66 atoms): 109 to 346 s each on 16 vCPUs (AMD EPYC, Intel Xeon).", "optB88-vdW single point on a slab, with a search for lower electronic states, 2 runs (64 to 66 atoms): 62 to 72 s each on 16 vCPUs (Intel Xeon).", "RPBE single point on a slab, with a search for lower electronic states, 2 runs (64 to 66 atoms): 32 to 38 s each on 16 vCPUs (Intel Xeon).", "rev-vdW-DF2 force constants of an adsorbate by finite differences in the DFT code (66 atoms): 117 s on 16 vCPUs (AMD EPYC)."]}